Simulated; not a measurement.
{"formula": "Eu2RhAl4Ge2", "space_group": "I4/mmm", "property": "electric field gradients and quadrupole couplings", "method": {"name": "r²SCAN", "program": "dft", "known_error": "In our tests on 74 crystals, none a known magnet or with a U, 83 quadrupole couplings lay typically 10% from the measured ones, but small ones can be far off, and in four salts with nearly degenerate d orbitals Fe's Mössbauer splittings were mostly 1.6 to 3 times too large."}, "notes": ["The gradients are for atoms at rest. Vzz is the tensor's principal value of largest size. A coupling is the size of eQVzz/h, for the isotope's tabulated quadrupole moment Q (Stone, IAEA, INDC(NDS)-0833, 2021).", "Spin–orbit coupling is left out, which can move the gradients at and beside Eu. In our tests it moved some heavy elements' by next to nothing, and Bi's in Bi₂Se₃ by over half.", "We haven't compared a gradient at Eu with measurement, so the known error doesn't cover it.", "The gradients are those of the magnetic state, whose order, uneven filling of the orbitals or slight distortion can give a site a gradient or an asymmetry that the structure's symmetry forbids. Where it makes a site's atoms differ, the largest is given. An NQR line leaves out the hyperfine field of that order, which would split it.", "The remaining notes are on the crystal's structure and ground state.", "r²SCAN puts Eu's filled 4f levels too high, which narrows the gap of a compound of divalent Eu or closes it, and its volume can be 5% too small.", "r²SCAN can choose the wrong magnetic order in a metal."], "caution": "Some of these results are doubtful; see the notes after them.", "values": {"sites": {"Eu": {"Vzz_1e21_V_per_m2": 3.87, "asymmetry": 0.0, "isotope": "151Eu", "quadrupole_coupling_size_MHz": 84.5, "highest_NQR_line_MHz": 25.4}, "Rh": {"Vzz_1e21_V_per_m2": -2.02, "asymmetry": 0.0}, "Al": {"Vzz_1e21_V_per_m2": 3.19, "asymmetry": 0.65, "Vzz_axis": "at right angles to c", "isotope": "27Al", "quadrupole_coupling_size_MHz": 11.3, "highest_NQR_line_MHz": 3.17}, "Ge": {"Vzz_1e21_V_per_m2": -0.77, "asymmetry": 0.0, "isotope": "73Ge", "quadrupole_coupling_size_MHz": 3.66, "highest_NQR_line_MHz": 0.61}}}, "structure": {"cell": {"a": 4.229, "c": 20.332}, "sites": [["Eu", "4e", 0, 0, 0.1861], ["Rh", "2a", 0, 0, 0], ["Al", "8g", 0, 0.5, 0.0668], ["Ge", "4e", 0, 0, 0.3471]], "relaxed_in": "r²SCAN", "starting_structure": "a guess, made by putting other elements into another crystal's structure, and relaxing or resizing it with learned potentials"}, "ground_state": {"method": "r²SCAN", "program": "dft", "energy_above_hull_meV_per_atom": 0, "magnetic_order": "antiferromagnetic"}, "notes_on_the_results": {"notes": ["By Löwdin's projections, Al's p orbital along the axis of Vzz holds 0.54 electrons, and the two across it 0.73 each on average. These counts move charge from anions to cations, so they compare only between sites with like neighbours, and to about 0.03 electron. In our tests an imbalance of under 0.2 electron followed the gradient poorly.", "At Eu, Rh and Ge, a coarser mesh of k-points may change the gradient by up to a quarter, or by 0.04 × 10²¹ V/m² where it is small."]}, "run_times": {"this_property": ["r²SCAN single point with electric field gradients, 2 runs (18 atoms, spin-polarised): 34 s (288 k-points) and 61 s (512 k-points) on 16 vCPUs (Intel Xeon).", "r²SCAN single point (18 atoms, 288 k-points, spin-polarised): 45 s on 16 vCPUs (Intel Xeon).", "Together these used 37 vCPU-minutes."]}}